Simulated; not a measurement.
{"formula": "Sr3Fe2O5", "space_group": "Immm", "property": "dielectric response", "method": {"name": "r²SCAN+U (U = 2.5 eV on Fe) finite displacements for the vibrations and the Born charges, by forces and Berry phases, and HSE06 perturbation theory for the electronic permittivity, at 0 K, in its magnetic order and averaged over that order's domains", "program": "dft", "known_error": "In our tests of this method on magnetic insulators in which HSE06 gave a value, most of them with a U, the electronic permittivity was typically 5% from the measured one (12 crystals, whose mean errors reached 10%), and the static one typically 7% (15, many measured at room temperature, whose mean errors reached 21%)."}, "notes": ["The indices and the reflectance, at normal incidence, hold well below the gap and above the vibrations, and the polarisability is by Clausius and Mossotti's relation. A single permittivity is a mean over directions, and the single index and the reflectance follow from the mean electronic permittivity. The principal indices are listed lowest first, and the birefringence is their spread.", "Tensors have x along a and y in the plane of a and b, and a Born tensor is that of the atom at its site's listed position, with a row for each direction of the field. An element's sites are numbered in the structure's order.", "The listed frequencies are harmonic, at Γ and transverse, with each degenerate set given once. Stability away from Γ wasn't calculated.", "The remaining notes are on the crystal's structure and ground state.", "In our tests on oxides, the gap in r²SCAN with a U missed measured ones by 0.5 eV on average, and was about as often too wide as too narrow.", "r²SCAN+U can choose the wrong magnetic order, or give one to a crystal that really has none."], "caution": "Some of these results are doubtful; see the notes after them.", "structure": {"cell": {"a": 3.502, "b": 3.971, "c": 20.945}, "sites": [["Sr", "2a", 0, 0, 0], ["Sr", "4i", 0, 0, 0.1878], ["Fe", "4i", 0, 0, 0.4036], ["O", "2c", 0.5, 0.5, 0], ["O", "4i", 0, 0, 0.3073], ["O", "4j", 0.5, 0, 0.0955]], "relaxed_in": "r²SCAN+U (U = 2.5 eV on Fe)", "starting_structure": "a calculated one from the Materials Project"}, "values": {"static_permittivity": 14.0, "electronic_permittivity": 4.39, "ionic_permittivity": 9.61, "refractive_index": 2.09, "principal_refractive_indices": [2.014, 2.035, 2.227], "birefringence": 0.213, "reflectance_below_the_gap": 0.125, "electronic_polarisability_Å3_per_formula_unit": 18.4, "static_permittivity_tensor": [[14.8, 0, 0], [0, 14.3, 0], [0, 0, 12.9]], "electronic_permittivity_tensor": [[4.96, 0, 0], [0, 4.14, 0], [0, 0, 4.05]], "born_charges_e": [{"site": "Sr1", "mean": 2.47, "tensor": [[2.97, 0, 0], [0, 2.3, 0], [0, 0, 2.15]]}, {"site": "Sr2", "mean": 2.48, "tensor": [[2.56, 0, 0], [0, 2.32, 0], [0, 0, 2.57]]}, {"site": "Fe", "mean": 2.0, "tensor": [[0.23, 0, 0], [0, 3.0, 0], [0, 0, 2.77]]}, {"site": "O1", "mean": -2.22, "tensor": [[-1.63, 0, 0], [0, -2.1, 0], [0, 0, -2.92]]}, {"site": "O2", "mean": -2.36, "tensor": [[-1.89, 0, 0], [0, -2.21, 0], [0, 0, -2.97]]}, {"site": "O3", "mean": -2.26, "tensor": [[-1.57, 0, 0], [0, -3.21, 0], [0, 0, -1.98]]}], "infrared_active_frequencies_cm-1": [85, 111, 117, 159, 160, 177, 177, 199, 278, 281, 318, 323, 468, 545, 567], "permittivity_that_each_adds": [0.0, 0.05, 0.41, 1.04, 0.0, 0.91, 0.88, 0.7, 1.77, 0.91, 1.96, 0.33, 0.28, 0.35, 0.02], "other_optical_frequencies_cm-1": [82, 110, 162, 175, 179, 179, 229, 268, 294, 423, 513, 538], "highest_polar_longitudinal_frequency_cm-1": 651}, "ground_state": {"method": "r²SCAN+U", "program": "dft", "energy_above_hull_meV_per_atom": 15, "magnetic_order": "antiferromagnetic"}, "notes_on_the_results": {"notes": ["Perturbation theory here doesn't take r²SCAN with spin, so the electronic permittivity is HSE06's, on the same structure. The field's k-mesh was a little too coarse. So HSE06's response is corrected by half of the change that PBEsol+U shows from that mesh to a converged one, since HSE06's electronic permittivity changed by about that share in our tests. Uncorrected, the mean electronic permittivity is 4.34.", "Of the 9.61 that the ions add to the mean permittivity, 1.96 comes from the vibration at 318 cm⁻¹ (kinetic energy 71% O and 28% Fe), 1.77 from that at 278 cm⁻¹ (80% O and 18% Fe) and 1.04 from that at 159 cm⁻¹ (35% Sr, 34% Fe and 31% O). The lowest vibration that adds 0.1 or more is at 117 cm⁻¹ (89% O and 11% Sr), and adds 0.41. The polar vibrations' mean frequency, weighted by what each adds and taken over inverse squares, is 216 cm⁻¹.", "The lowest optical vibration's kinetic energy is 59% Sr, 23% Fe and 18% O, and the highest one's 95% O.", "Where the gap without exact exchange is narrow or closed, as it is here, HSE06's electronic permittivity can be far off.", "The structure's symmetry forbids piezoelectricity.", "For comparison, the crystal was relaxed again and calculated wholly in PBEsol, with a U of 3.5 eV on Fe. Its volume there is 2.0% smaller. That gives a mean electronic permittivity of 5.14 and a static one of 15.9, with the lowest vibration at 72 cm⁻¹. That relaxation, and any run in PBEsol with phonons or Berry phases, count in this record's times, but not in its values.", "The remaining notes are on the crystal's structure and ground state.", "The lowest calculated mixture of competing phases rests on the fitted energy of Fe, with which that metal's compounds are usually off by 0.1 eV for each of its atoms, and seldom by over 0.3. Alloys and other metal-rich compounds of Fe are left out in r²SCAN+U, and one of them might lower the mixture."]}, "run_times": {"this_property": ["r²SCAN+U finite-difference Γ-point phonons with their ground state (20 atoms, 60 k-points, spin-polarised): 28 min on 16 vCPUs (Intel Xeon).", "r²SCAN+U single point with Berry-phase polarisation, 14 runs (20 atoms, 6×6×6 k-mesh, spin-polarised): 2.8 to 7.0 min each on 16 vCPUs, summing to 59 min.", "r²SCAN+U single point with Berry-phase polarisation, 3 runs (20 atoms, 6×6×6 k-mesh, spin-polarised): 32 to 36 s each on one H100 GPU, summing to 1.7 min.", "HSE06 single point (20 atoms, 24 k-points, spin-polarised): 3.0 min on 16 vCPUs (AMD EPYC).", "HSE06 DFPT permittivity and Born charges with their ground state (20 atoms, 24 k-points, spin-polarised): 22 min on 32 vCPUs (AMD EPYC).", "PBEsol+U single point, 8 runs (20 atoms, spin-polarised): from 6 s (20 k-points, light settings) to 39 s (160 k-points) on 4 vCPUs, summing to 2.1 min.", "PBEsol+U single point (20 atoms, 162 k-points, spin-polarised): 13 s on 16 vCPUs (AMD EPYC).", "PBEsol+U search for the lowest filling of the orbitals, 3 runs (20 atoms, 10 k-points, spin-polarised, light settings): 3 to 7 s each on 4 vCPUs, summing to 15 s.", "PBEsol+U single point with band energies (20 atoms, 162 k-points, bands at 92 k-points, spin-polarised): 4 s on one H100 GPU.", "PBEsol+U single point with band energies, 3 runs (20 atoms, 162 k-points, spin-polarised): from 31 s (bands at 15 k-points) to 40 s (bands at 70 k-points) on 4 vCPUs, summing to 1.8 min.", "PBEsol+U single point with band energies, 2 runs (20 atoms, 162 k-points, spin-polarised): 13 s (bands at 34 k-points) and 27 s (bands at 148 k-points) on 16 vCPUs (AMD EPYC).", "PBEsol+U DFPT permittivity and Born charges with their ground state (20 atoms, 24 k-points, spin-polarised): 2.3 min on 16 vCPUs (Intel Xeon).", "PBEsol+U DFPT permittivity and Born charges with their ground state (20 atoms, 108 k-points, 960-point k-mesh for the field's response in a reduced basis, spin-polarised): 7.8 min on 32 vCPUs (AMD EPYC).", "PBEsol+U relaxation, 2 runs (20 atoms, spin-polarised): 13 s (72 k-points, 2 steps) and 63 s (40 k-points, 6 steps) on 4 vCPUs (AMD EPYC).", "PBEsol+U DFPT Γ-point phonons, permittivity and Born charges with their ground state (20 atoms, 108 k-points, 960-point k-mesh for the field's response in a reduced basis, spin-polarised): 13 min on one H100 GPU.", "Together these used 41 vCPU-hours and 15 min of an H100."]}}